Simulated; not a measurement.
{"title": "Diffusion of Li through RuAl, by Ru vacancies", "series": ["Guests in RuAl, on the Ru site", "Li in intermetallic compounds, on a host atom's site"], "method": "Plane-wave PAW DFT in our DFT code, in a neutral periodic cell of the ideal crystal, of fixed size, at 0 K, with no zero-point energy or spin–orbit coupling. The learned potential PET-MAD-S 1.6 proposed starting structures, and gives none of the values. r²SCAN relaxed them with quicker settings: a 2×2×2 k-mesh, a smearing of 0.2 eV, coarser grids, larger cores for a host's late metals, and plane waves that fade out around 390 eV. r²SCAN's energies are single points at those structures, on a 5×5×5 mesh (interpolated from a coarser one) with that cutoff at 450 eV and a search for lower electronic and magnetic states, and are extrapolated from a smearing of 0.1 eV to none. PBEsol, RPBE and optB86b-vdW gave single points on the coarse mesh, with spin only where r²SCAN has moments and with those structures stretched to each one's own lattice, and take r²SCAN's correction for the mesh.", "search": "The potential found 9 forms and tried 59 paths between them. r²SCAN then made 10 relaxations, screened the saddles that could matter by single points, and made 2 climbing-image elastic bands, from bent starts. No saddle's vibrations were calculated. The search allows one vacancy, within 5.4 Å of the guest, and at most one host atom on a wrong site, so it leaves out clusters of vacancies. This is diffusion through the perfect lattice, while in a real film grain boundaries are often much faster.", "definitions": "The migration barrier is the highest saddle of the lowest path found on which the guest can travel without end, over the defect's lowest form. The pair has to travel as a whole, so the vacancy must also get round the guest, or leave it and come back. A binding energy is positive where the two attract. The activation energies are the highest saddle over the lone guest on its site, with and without the cost of making the vacancy, and hold at low temperature while few guests are paired. But where a vacancy costs less than the binding energy, most guests on these sites are paired in equilibrium, so the one with equilibrium vacancies counts from the pair, and equals the migration barrier. Clusters aren't allowed for. A guest that prefers another sort of site has to pay that difference too. A removed host atom goes to a reservoir at either of two limits. Each is where the host meets that pure element (hexagonal close-packed Ru; face-centred cubic Al) or, if that comes first, where the other element's vacancies cost nothing. Each method has its own limits, which are named as in r²SCAN. These are outer bounds, which ignore antisites, the host's other compounds and any that the guest would form. A relaxation volume is by how much the defect would swell a free crystal, and directions are on the conventional cell's three axes.", "known_errors": "Against measurements, the main method's activation energies with equilibrium vacancies, taken at a pure element's chemical potential or midway between the two and not at these records' narrower limits, were 51% off on average (2.25 eV, and at worst 101% too high, for Mo in MoSi₂) for 10 cases in TiC, ZrC, NbC, NiAl, MoSi₂, TiSi₂, CoSi₂ and TiN, and 9 were too high. That misses our mark for the values. The other functionals erred alike. The cell's size and the search's limits explain a part. The rest, which wasn't tested, is probably that real samples are off stoichiometry, and diffuse by clusters of defects or along boundaries. So diffusion in a real film may be many decades faster. The barrier wasn't checked apart from the other terms. In tests, a final mesh 1.6 times as dense moved 9 barriers by 0.01 eV on average (0.4% of their size, and 0.03 eV at most), and 21 vacancies' formation energies by 0.03 eV on average (1.4% of their size, and 0.13 eV at most). Cells of twice the size moved 14 barriers by 0.09 eV on average (3.0% of their size, and 0.39 eV at most), and 12 vacancies' formation energies by 0.07 eV on average (2.3% of their size, and 0.29 eV at most). VASP in our DFT code's place moved 7 barriers by 0.01 eV on average (0.3% of their size, and 0.02 eV at most), and 4 vacancies' formation energies by 0.01 eV on average (0.3% of their size, and 0.02 eV at most). The search can miss a lower path or form. Of 53 routes that a test searched again, twice as hard and with other potentials, 4 ended with a saddle or a resting form over 0.1 eV lower, and 2 with one that much higher, by up to 23% of the barrier. Binding energies are less sure in proportion. The denser mesh moved 7 of them by 0.03 eV on average (9% of their size, and 0.06 eV at most), and the larger cells moved 10 by 0.04 eV (10%, and 0.14 eV at most).", "doubts": ["Some of these results are doubtful; see the notes after them."], "host": {"name": "RuAl", "structure": "CsCl type", "space_group": "Pm-3m (221)", "r²SCAN lattice constants, Å": [2.983, 2.983, 2.983], "r²SCAN bulk modulus, GPa": 220, "supercell": "108 sites, at least 12.66 Å from their images", "formation energy, eV per atom": {"r²SCAN": -0.71, "PBEsol": -0.63, "RPBE": -0.63, "optB86b-vdW": -0.63}, "r²SCAN mean Bader charges, e": {"Ru": -2.12, "Al": 2.12}, "r²SCAN chemical potentials, in eV from the pure elements'": {"Ru-rich": {"Ru": 0.0, "Al": -1.42}, "Al-rich": {"Ru": -1.42, "Al": 0.0}}}, "values": {"migration barrier, eV": {"r²SCAN": 2.29, "PBEsol": 2.41, "RPBE": 2.15, "optB86b-vdW": 2.24}, "vacancy's formation energy, eV": {"against pure Ru": {"r²SCAN": 1.78, "PBEsol": 1.76, "RPBE": 1.62, "optB86b-vdW": 1.69}, "Ru-rich": {"r²SCAN": 1.78, "PBEsol": 1.76, "RPBE": 1.62, "optB86b-vdW": 1.69}, "Al-rich": {"r²SCAN": 0.35, "PBEsol": 0.51, "RPBE": 0.35, "optB86b-vdW": 0.44}}, "activation energy with equilibrium vacancies, eV": {"Ru-rich": {"r²SCAN": 3.78, "PBEsol": 3.94, "RPBE": 3.54, "optB86b-vdW": 3.7}, "Al-rich": {"r²SCAN": 2.36, "PBEsol": 2.69, "RPBE": 2.27, "optB86b-vdW": 2.45}}, "binding energy of the lowest pair, eV": {"r²SCAN": 0.29, "PBEsol": 0.24, "RPBE": 0.23, "optB86b-vdW": 0.23}, "activation energy at a fixed concentration of vacancies, eV": {"r²SCAN": 2.0, "PBEsol": 2.18, "RPBE": 1.92, "optB86b-vdW": 2.01}, "r²SCAN binding energy of a pair 5.17 Å apart, partly with the quicker settings, eV": 0.08, "the path's highest hop that moves the guest": {"in which": "the guest moves 3.07 Å", "its top over the lowest pair, eV": {"r²SCAN": 1.13, "PBEsol": 1.18, "RPBE": 1.09, "optB86b-vdW": 1.14}}, "directions": "That barrier is for travel in all three dimensions.", "agreement": "r²SCAN, PBEsol, RPBE and optB86b-vdW put the migration barrier from 2.15 to 2.41 eV, a spread of 11% of r²SCAN's value."}, "rates": {"about": "Each is log₁₀ of a rate in s⁻¹, as ν exp(−E/kT) with that functional's energy. ν is 3.6 THz, the frequency in a sine-shaped well of the limiting hop's r²SCAN height, length and mass. That leaves out the entropy and the number of equivalent hops, which can add two or more decades, and an error of 0.1 eV is 0.75 decades at 400 °C.", "one pair's passages over the highest saddle": {"100 °C": {"r²SCAN": -18.4, "PBEsol": -20.1, "RPBE": -16.4, "optB86b-vdW": -17.7}, "400 °C": {"r²SCAN": -4.6, "PBEsol": -5.5, "RPBE": -3.5, "optB86b-vdW": -4.2}, "800 °C": {"r²SCAN": 1.8, "PBEsol": 1.2, "RPBE": 2.5, "optB86b-vdW": 2.0}}}, "the lowest form, in r²SCAN": {"form": "The guest is on a site of Ru, 0.04 Å from its centre. Empty site: Ru (3.0 Å from the guest).", "guest's nearest atoms' distances, Å": {"Al": [2.65, 2.65, 2.65, 2.65, 2.71, 2.71, 2.71, 2.71], "Ru": [2.9, 2.9, 2.9, 2.9, 2.91]}, "guest's Bader charge, e": 0.83, "guest's Bader volume, Å³": 3.1, "guest's moment, μB": 0.0, "relaxation volume, Å³": 0.8, "atoms around the guest (x y z from it, Å)": "Al -1.54 -1.54 -1.50; Al 1.54 -1.54 -1.50; Al 1.54 1.54 -1.50; Al -1.55 1.54 -1.50; Al 1.56 -1.56 1.57; Al 1.56 1.56 1.57; Al -1.56 -1.57 1.56; Al -1.57 1.56 1.56; Ru 0.00 2.90 0.05; Ru 2.90 0.00 0.05; Ru -2.90 0.00 0.05; Ru 0.00 -2.90 0.05; Ru 0.00 0.00 -2.91"}, "the highest saddle, in r²SCAN": {"on a hop in which": "an atom of Ru moves 2.95 Å", "that atom's nearest atoms' distances, Å": {"Al": [2.37, 2.37, 2.39, 2.39]}, "guest's nearest atoms' distances, Å": {"Al": [2.64, 2.64, 2.67, 2.67, 2.67, 2.67, 2.68, 2.68], "Ru": [2.88, 2.91, 2.94, 2.97, 2.97, 3.34]}, "guest's Bader charge, e": 0.83, "guest's Bader volume, Å³": 3.1, "guest's moment, μB": 0.0, "relaxation volume, Å³": 3.9, "atoms around the guest (x y z from it, Å)": "Al 1.34 1.69 1.51; Al 1.35 -1.69 1.51; Al 1.54 1.55 -1.53; Al -1.54 1.56 1.53; Al -1.54 -1.56 1.53; Al 1.54 -1.55 -1.53; Al -1.55 1.52 -1.57; Al -1.55 -1.52 -1.57; Ru 0.04 0.00 2.88; Ru 0.03 0.00 -2.91; Ru -2.94 0.00 0.00; Ru -0.03 2.97 -0.06; Ru -0.03 -2.97 -0.06; Ru 3.03 0.00 1.41"}, "path": {"about": "Energies here are r²SCAN's with the quicker settings, over form A, which is the lowest with the final ones. These hops can be repeated without end, and each round advances the guest by 1.72 Å along [1 1 1] on average.", "forms": {"A": {"energy, eV": 0.0, "form": "The guest is on a site of Ru, 0.04 Å from its centre. Empty site: Ru (3.0 Å from the guest)."}, "B": {"energy, eV": 0.23, "form": "The guest is on a site of Ru, 0.01 Å from its centre. Empty site: Ru (4.2 Å from the guest)."}}, "hops": [{"from": "A", "to": "B", "in which": "an atom of Ru moves 2.95 Å", "top, eV": 2.32}, {"from": "B", "to": "A", "in which": "an atom of Ru moves 2.95 Å", "top, eV": 2.32}, {"from": "A", "to": "A", "in which": "the guest moves 3.07 Å", "top, eV": 1.12}]}, "notes_on_the_results": {"doubts": ["A host atom's hop limits the path, and atoms can take wrong sites well under its top. Cycles with two host atoms on wrong sites weren't tried, so the barrier is an upper bound."]}, "run_times": ["r²SCAN relaxation of the perfect supercell, in our DFT code (108 atoms): 33 s on 16 vCPUs (AMD EPYC).", "r²SCAN single points at the full cutoff, on the fine mesh with a search for lower electronic states, and on the coarse mesh, in our DFT code, 6 runs (107 to 108 atoms): 848 to 1,657 s each on 16 vCPUs (AMD EPYC, Intel Xeon).", "single points in PBEsol, RPBE, optB86b-vdW, in our DFT code, 4 runs (107 to 108 atoms): 70 to 391 s each on 8 vCPUs (AMD EPYC, Intel Xeon).", "relaxations of a reference crystal or molecule in each functional, in our DFT code, 8 runs (2 to 4 atoms): 5 to 16 s each on 8 vCPUs (AMD EPYC, Intel Xeon).", "a search for forms and paths with the learned potential PET-MAD-S 1.6, which only proposes structures (107 atoms): 1,489 s on 8 vCPUs (AMD EPYC).", "a stretch of the search for the lowest path, which is many r²SCAN relaxations and elastic bands, in our DFT code (107 atoms): 863 s on 16 vCPUs (Intel Xeon).", "a search for single sites' forms with the learned potential PET-MAD-S 1.6, which only proposes structures, 2 runs (107 to 108 atoms): 94 to 161 s each on 4 vCPUs (AMD EPYC).", "r²SCAN relaxations of one site, in our DFT code, 2 runs (107 to 108 atoms): 70 to 74 s each on 8 vCPUs (AMD EPYC, Intel Xeon)."]}